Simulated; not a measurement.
{"material": "amorphous SiO₂/largely crystalline HfO₂ with an oxide layer of V, at 10.9×10¹⁴ cations/cm²", "family": "thinner and thicker dipole layers between amorphous silica and largely crystalline hafnia", "design": {"dopant": "V", "codopant": null, "share": 50, "cations": 12}, "added_cations_1e14_per_cm2": {"V": 10.88}, "method": "Learned potentials made this structure. NEP89 quenched the two films, and PET-MAD relaxed them, and then, with every mass set to 25 u, melted the middle of the stack at 5000 K, held it at 3200 K for 4.5 ps, cooled it to 1400 K in 9 ps and then to 100 K, and relaxed it. r²SCAN at 500 eV (PAW, Γ point, dipole correction) then relaxed it for up to 12 steps, towards 0.12 eV/Å. Atoms tagged 0 stayed where the potentials put them, and those tagged 2 moved as one body. The undoped stacks' and crystalline oxides' values were calculated beforehand in the DFT code, with the same PAW files. A threshold shift is the vacuum step of a blank, which is the same stack with a layer of HfO₂, less this stack's. Each film's order is measured by the strongest Bragg peak of its outermost 12 cations, which is 1 in a perfect crystal. With only that many atoms, even a glass has a sizeable peak by chance. They are mostly atoms that are held during the melt, so either film can be less ordered nearer the layer. A cell counts only if a chain of bonds to oxygen joins the silica to the hafnia. By our own rule, a bond is within 1.25 times the sum of two covalent radii, or 3.1 Å for Ag, Cd, Hg, Tl, Pb, Bi and Po. This test wasn't applied to the blank's cells, or to those of the check against measurements. The blank's layer has as many cations as this one. What HSE06 adds to the blank is taken from a blank with eight.", "check_against_measurements": "At this dose the method failed its check. With La, Al and Y, mean shifts from the blank were 0.37 V off, where predicting no shift gives 0.29, though the three came out in the measured order. From the stack with no layer, which wasn't the check's zero, they were 0.20 V off. The measured values were interpolated or scaled from other doses, and the other elements and quantities are unchecked at this one. No measured shift was compared for V.", "limits": "There is no silicon channel, gate metal or fixed charge, and the layer was put at the interface by hand. The potentials have no explicit long-range electrostatics. PET-MAD's energies favour large dipoles more than r²SCAN's do, so it probably exaggerates differences between layers. The slab's free faces can set its gap. The melt's height is fixed by an assumed volume for each oxide, which the added thickness mostly repeats.", "zero_of_the_shifts": "The blank only adds HfO₂ to HfO₂, which should shift nothing, yet its vacuum step lies 0.41 ± 0.05 V from that of the stack with no layer, for an unknown cause. So the zero of these shifts is unsure by about that much, and those from the blank were mostly more negative than the measured ones.", "threshold_shift_of_all_cells_V": {"mean": -0.652, "standard_error": 0.079, "cells": 111, "mean_from_the_stack_with_no_layer": -0.259}, "r2SCAN": {"vacuum_step_hafnia_less_silica_eV": -1.563, "slab_gap_eV": 2.13, "highest_filled_state_shares": {"Si": 0.0, "O": 0.95, "Hf": 0.05, "V": 0.0}, "lowest_empty_state_shares": {"Si": 0.0, "O": 0.23, "Hf": 0.02, "V": 0.75}, "threshold_shift_V": -0.124, "largest_force_left_eV_per_angstrom": 1.947, "dopants": {"V": {"effective_coordination_number": 3.67, "oxygen_bond_angstrom": 1.708, "share_of_its_oxygens_on_Si": 0.2, "share_of_its_oxygens_on_Hf": 0.38}}, "strongest_Bragg_peak_of_the_outermost": {"Hf": 1.0, "Si": 0.68}, "fewest_bonds_to_cut_to_part_the_films": 6, "Si_O_Si_bridges": 44, "oxygens_on_one_Si": 8, "O_O_bonds": 0}, "structure_from_the_learned_potentials": {"cell_angstrom": [10.5, 10.5, 32.0], "elements": "Si O Si O O O O O O Si O O O O Si Si O Si O Si O O O O Si O Si Si O O Si O O Si Si Si O O O Si O Si O O O Si Si Si Si O O O O O O O O O O O Si Si O O Si O O Si O O O O Hf O O O O O O O O O O O Hf Hf Hf O Hf O O O O O Hf Hf O O Hf O Hf O O O Hf O O O O Hf Hf O O Hf O O O O Hf Hf O O Hf Hf O O Hf O O Hf O O O Hf Hf O O O Hf O Hf O Hf O V O V V O O O V O O O O V V V O V O O O O O V O O O O O V O O O O V O O O O O V O O", "tags": "111010101100101011100001100001100000100110101101111001101110001000011100111121222112111212221112212122221211222122212111211211122111122112212222111111111111111111111111111111111111111111", "positions_angstrom": [[6.189, 9.831, 10.82], [9.918, 1.233, 10.279], [2.455, 8.786, 11.888], [9.895, 1.526, 6.382], [7.641, 10.135, 10.178], [2.95, 8.216, 5.66], [2.322, 8.378, 20.448], [3.954, 6.67, 9.085], [8.358, 1.686, 12.372], [8.969, 2.351, 11.03], [7.539, 0.433, 5.614], [5.524, 9.154, 5.585], [1.471, 7.51, 11.936], [8.316, 4.594, 8.026], [7.209, 8.543, 13.187], [4.426, 3.384, 8.908], [7.741, 4.002, 19.26], [7.292, 4.325, 9.267], [1.805, 1.982, 10.762], [0.412, 2.685, 6.925], [1.203, 8.597, 7.572], [1.874, 0.763, 8.55], [1.94, 2.366, 6.509], [7.412, 5.511, 10.397], [8.211, 6.105, 11.694], [10.326, 4.081, 6.36], [7.068, 9.426, 6.055], [8.041, 10.284, 8.655], [0.317, 2.795, 8.554], [5.617, 8.507, 10.099], [2.03, 1.24, 12.192], [9.375, 7.399, 7.606], [2.1, 6.208, 7.154], [9.219, 7.242, 5.988], [4.06, 9.236, 6.315], [2.875, 1.327, 7.36], [9.948, 3.538, 11.548], [3.12, 4.274, 8.58], [8.546, 5.795, 5.663], [7.168, 1.956, 13.438], [5.242, 0.615, 10.6], [1.636, 7.568, 6.382], [7.747, 7.626, 11.969], [5.764, 4.244, 8.555], [7.789, 2.999, 10.103], [4.803, 1.878, 11.529], [8.265, 1.59, 6.491], [4.219, 8.244, 9.343], [0.571, 6.862, 10.757], [4.473, 3.056, 10.486], [6.38, 9.697, 12.4], [0.289, 7.352, 5.455], [3.415, 0.221, 6.316], [9.808, 6.112, 11.417], [3.112, 8.83, 10.389], [9.588, 9.929, 8.319], [10.065, 2.951, 20.187], [3.504, 8.655, 13.134], [7.436, 3.154, 14.52], [7.849, 1.303, 8.07], [10.303, 8.498, 8.369], [2.657, 5.803, 8.629], [1.457, 5.981, 9.721], [7.112, 9.356, 7.687], [8.732, 4.411, 6.482], [4.313, 8.902, 7.866], [8.168, 8.371, 5.454], [0.839, 1.618, 9.529], [1.648, 10.173, 12.112], [10.473, 8.109, 9.906], [4.19, 2.051, 8.006], [7.878, 3.098, 5.989], [4.652, 10.02, 21.478], [1.867, 4.528, 12.398], [0.684, 5.701, 22.86], [2.148, 5.805, 20.764], [0.7, 4.16, 26.545], [2.724, 3.344, 21.282], [4.201, 4.161, 26.545], [0.701, 9.41, 26.546], [9.453, 1.751, 24.536], [4.109, 0.745, 22.916], [0.628, 2.966, 22.65], [7.701, 9.408, 26.545], [7.754, 9.962, 21.075], [3.692, 4.637, 19.974], [5.798, 6.887, 22.354], [4.202, 9.409, 26.545], [2.502, 7.099, 22.349], [5.952, 9.726, 24.726], [5.95, 1.753, 24.536], [9.452, 9.726, 24.725], [0.776, 8.214, 22.424], [6.344, 8.765, 21.818], [0.786, 4.361, 21.21], [2.451, 8.259, 26.116], [4.198, 6.969, 26.483], [9.15, 8.496, 21.289], [9.452, 3.009, 26.118], [3.595, 1.412, 12.488], [4.202, 5.594, 25.015], [7.704, 4.16, 26.546], [7.704, 6.967, 26.486], [4.203, 1.719, 26.492], [9.54, 6.926, 22.455], [2.451, 4.478, 24.727], [4.036, 8.408, 22.513], [3.056, 0.508, 20.632], [9.452, 4.473, 24.723], [5.952, 3.009, 26.119], [9.452, 8.258, 26.117], [7.978, 0.376, 22.886], [0.702, 6.967, 26.49], [4.203, 0.347, 25.02], [2.446, 7.005, 24.532], [4.152, 5.828, 22.914], [0.702, 1.718, 26.491], [3.965, 3.833, 18.162], [6.752, 2.806, 20.573], [0.473, 9.579, 20.898], [2.453, 1.756, 24.537], [4.454, 0.922, 18.295], [9.44, 1.792, 22.413], [2.452, 3.011, 26.12], [0.816, 0.42, 22.606], [8.95, 8.951, 16.705], [2.389, 1.726, 22.391], [5.953, 4.476, 24.727], [5.952, 7.002, 24.534], [5.606, 9.899, 17.521], [7.679, 6.19, 22.931], [7.981, 3.056, 22.008], [5.272, 3.929, 20.9], [7.703, 0.344, 25.018], [0.701, 5.596, 25.016], [6.207, 0.822, 20.676], [3.576, 6.868, 18.035], [7.702, 1.717, 26.488], [0.703, 0.346, 25.019], [1.03, 0.986, 19.433], [7.704, 5.593, 25.016], [9.455, 7.002, 24.534], [5.952, 8.259, 26.116], [2.453, 9.73, 24.728], [3.192, 3.06, 16.797], [9.443, 0.524, 20.79], [5.275, 6.406, 16.963], [8.149, 5.62, 19.657], [7.838, 5.394, 13.131], [8.36, 9.03, 14.18], [1.584, 3.926, 19.16], [0.622, 3.691, 12.887], [3.92, 7.073, 15.467], [4.244, 2.517, 15.751], [9.574, 5.611, 20.785], [1.977, 4.06, 16.026], [7.452, 4.853, 14.788], [8.913, 8.488, 18.27], [4.456, 8.356, 14.598], [9.45, 0.833, 15.397], [0.544, 2.636, 18.8], [4.457, 6.65, 20.481], [4.644, 9.641, 15.735], [0.373, 5.949, 16.734], [4.842, 9.056, 19.454], [2.108, 1.798, 17.485], [3.647, 7.806, 19.438], [6.029, 7.801, 14.063], [1.121, 2.023, 13.278], [7.143, 0.298, 16.868], [6.059, 7.881, 17.112], [6.991, 6.314, 20.575], [8.198, 10.389, 15.433], [7.59, 9.339, 19.02], [10.369, 8.905, 19.023], [5.811, 5.581, 18.226], [10.226, 3.203, 17.37], [2.787, 0.573, 18.707], [5.995, 5.447, 15.574], [8.61, 6.698, 18.389], [10.489, 4.435, 14.339], [8.618, 5.061, 15.888], [6.974, 0.687, 14.385], [0.241, 4.512, 16.119], [5.912, 2.409, 12.553], [2.615, 9.578, 18.15]]}, "structure_after_r2SCAN": {"cell_angstrom": [10.5, 10.5, 32.0], "elements": "Si O Si O O O O O O Si O O O O Si Si O Si O Si O O O O Si O Si Si O O Si O O Si Si Si O O O Si O Si O O O Si Si Si Si O O O O O O O O O O O Si Si O O Si O O Si O O O O Hf O O O O O O O O O O O Hf Hf Hf O Hf O O O O O Hf Hf O O Hf O Hf O O O Hf O O O O Hf Hf O O Hf O O O O Hf Hf O O Hf Hf O O Hf O O Hf O O O Hf Hf O O O Hf O Hf O Hf O V O V V O O O V O O O O V V V O V O O O O O V O O O O O V O O O O V O O O O O V O O", "tags": "111010101100101011100001100001100000100110101101111001101110001000011100111121222112111212221112212122221211222122212111211211122111122112212222111111111111111111111111111111111111111111", "positions_angstrom": [[6.186, 9.825, 10.852], [9.891, 1.214, 10.229], [2.442, 8.765, 11.826], [9.895, 1.526, 6.382], [7.621, 10.124, 10.172], [2.95, 8.216, 5.66], [1.896, 6.976, 19.81], [3.954, 6.67, 9.085], [8.3, 1.461, 12.272], [8.914, 2.276, 11.012], [7.539, 0.433, 5.614], [5.524, 9.154, 5.585], [1.452, 7.494, 11.932], [8.316, 4.594, 8.026], [7.208, 8.426, 13.133], [4.426, 3.384, 8.908], [7.319, 2.936, 18.936], [7.282, 4.321, 9.237], [1.76, 1.973, 10.769], [0.412, 2.685, 6.925], [1.203, 8.597, 7.572], [1.874, 0.763, 8.55], [1.94, 2.366, 6.509], [7.409, 5.591, 10.241], [8.227, 6.095, 11.54], [10.326, 4.081, 6.36], [7.068, 9.426, 6.055], [8.041, 10.284, 8.655], [0.317, 2.795, 8.554], [5.566, 8.516, 10.144], [2.029, 1.224, 12.186], [9.375, 7.399, 7.606], [2.1, 6.208, 7.154], [9.219, 7.242, 5.988], [4.06, 9.236, 6.315], [2.875, 1.327, 7.36], [9.859, 3.452, 11.631], [3.12, 4.274, 8.58], [8.546, 5.795, 5.663], [7.246, 1.816, 13.451], [5.247, 0.617, 10.672], [1.636, 7.568, 6.382], [7.851, 7.621, 11.892], [5.764, 4.244, 8.555], [7.754, 3.012, 10.123], [4.827, 1.897, 11.58], [8.265, 1.59, 6.491], [4.2, 8.246, 9.334], [0.573, 6.853, 10.732], [4.523, 3.057, 10.5], [6.408, 9.648, 12.429], [0.289, 7.352, 5.455], [3.415, 0.221, 6.316], [9.833, 6.027, 11.336], [3.028, 8.834, 10.305], [9.588, 9.929, 8.319], [9.677, 2.051, 19.46], [3.595, 8.616, 12.955], [7.812, 3.055, 14.361], [7.849, 1.303, 8.07], [10.303, 8.498, 8.369], [2.657, 5.803, 8.629], [1.461, 5.977, 9.708], [7.112, 9.356, 7.687], [8.732, 4.411, 6.482], [4.313, 8.902, 7.866], [8.168, 8.371, 5.454], [0.823, 1.607, 9.513], [1.665, 10.157, 12.117], [10.465, 8.109, 9.907], [4.19, 2.051, 8.006], [7.878, 3.098, 5.989], [4.206, 8.848, 21.11], [1.856, 4.45, 12.263], [0.249, 4.449, 22.602], [1.82, 4.534, 20.624], [0.288, 2.916, 26.299], [2.411, 2.016, 21.102], [3.79, 2.916, 26.299], [0.289, 8.165, 26.3], [9.041, 0.507, 24.29], [3.693, -0.496, 22.607], [0.17, 1.722, 22.175], [7.289, 8.164, 26.299], [7.402, 8.737, 20.878], [3.418, 3.346, 20.003], [5.434, 5.684, 22.066], [3.791, 8.165, 26.299], [2.092, 5.815, 22.162], [5.54, 8.482, 24.48], [5.538, 0.509, 24.29], [9.041, 8.482, 24.479], [0.443, 6.977, 22.06], [5.878, 7.618, 21.59], [0.33, 3.184, 20.832], [2.039, 7.014, 25.87], [3.786, 5.724, 26.237], [8.734, 7.276, 21.097], [9.04, 1.765, 25.872], [3.574, 1.473, 12.502], [3.79, 4.35, 24.769], [7.292, 2.915, 26.3], [7.292, 5.723, 26.24], [3.791, 0.475, 26.246], [9.112, 5.676, 22.172], [2.039, 3.234, 24.481], [3.528, 7.203, 22.05], [2.172, -0.942, 20.453], [9.041, 3.229, 24.477], [5.54, 1.764, 25.873], [9.041, 7.014, 25.87], [7.54, -0.842, 22.661], [0.29, 5.723, 26.243], [3.791, -0.897, 24.774], [2.034, 5.76, 24.286], [3.791, 4.613, 22.64], [0.291, 0.474, 26.245], [4.027, 2.794, 18.204], [6.417, 1.61, 20.185], [0.241, 8.41, 20.67], [2.042, 0.512, 24.291], [4.05, -0.127, 18.425], [9.026, 0.513, 22.23], [2.04, 1.766, 25.874], [0.335, -0.82, 22.53], [8.609, 8.178, 16.567], [1.938, 0.446, 22.166], [5.541, 3.232, 24.481], [5.541, 5.758, 24.288], [5.419, 9.077, 17.533], [7.263, 4.944, 22.673], [7.71, 1.802, 21.553], [5.069, 2.721, 20.873], [7.291, -0.9, 24.772], [0.289, 4.352, 24.77], [5.847, -0.398, 20.384], [3.458, 5.82, 17.518], [7.29, 0.473, 26.242], [0.291, -0.898, 24.773], [0.601, 0.098, 18.696], [7.292, 4.349, 24.77], [9.043, 5.757, 24.288], [5.54, 7.015, 25.869], [2.041, 8.486, 24.482], [3.287, 2.259, 16.706], [9.16, -0.678, 20.584], [5.171, 5.642, 16.652], [7.697, 4.57, 19.278], [7.736, 5.251, 12.824], [8.301, 8.92, 14.189], [1.465, 2.792, 18.93], [0.629, 3.65, 12.846], [3.758, 6.686, 14.992], [4.44, 1.861, 15.703], [9.155, 4.445, 20.489], [2.327, 3.597, 15.99], [7.405, 4.738, 14.467], [8.59, 7.506, 18.03], [4.427, 8.023, 14.407], [9.396, 0.285, 15.924], [0.284, 1.766, 18.236], [4.162, 5.358, 20.112], [4.554, 9.165, 15.719], [0.455, 5.312, 17.033], [4.394, 7.898, 19.178], [2.12, 0.928, 17.005], [3.346, 6.522, 19.08], [6.061, 7.541, 13.898], [1.104, 1.992, 13.28], [6.916, -0.31, 17.01], [5.836, 7.176, 16.834], [6.646, 5.274, 20.318], [8.035, 10.061, 15.592], [7.222, 8.278, 18.829], [10.026, 7.93, 18.823], [5.954, 4.782, 17.771], [10.276, 2.653, 16.778], [2.323, -0.428, 18.284], [5.748, 4.917, 15.131], [8.401, 5.703, 18.159], [10.645, 4.42, 14.358], [8.419, 5.328, 15.488], [7.065, 0.65, 14.542], [0.62, 4.053, 16.03], [5.928, 2.332, 12.672], [2.202, 8.67, 17.579]]}, "notes_on_the_results": {"note": "This is one small cell. Its step scatters from cell to cell by 0.6 to 1.2 V, depending on the layer, so only the mean of many is a prediction. A state's shares are as the DFT code divides it among the atoms, and another division would give other shares. In 27 of the 111 cells in the mean, cutting 3 bonds or fewer would part the two films. The other 84 have a mean shift of −0.61 ± 0.08 V."}, "run_times": ["melt and quench of 2 cells with the learned potential PET-MAD, 64 runs (186 atoms): 2,496 to 8,073 s each on 4 vCPUs (AMD EPYC, Intel Xeon).", "r²SCAN relaxation, 127 runs (186 atoms): 136 to 1,476 s each on 16 vCPUs (AMD EPYC, Intel Xeon).", "HSE06 single point, 4 runs (186 atoms): 783 to 1,793 s each on 16 vCPUs (AMD EPYC, Intel Xeon)."]}